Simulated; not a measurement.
{"formula": "CsRb3Tl2Br6", "space_group": "C2/m", "property": "refractive index and optical absorption", "method": {"name": "r²SCAN+rVV10 by independent particles, moved to HSE06's gap, without excitons, local fields, phonons or spin–orbit coupling", "program": "dft", "known_error": "In our tests on 54 crystals with direct gaps over 1.2 eV, it missed the refractive index measured below the gap by 3% on average, while Abbe numbers were about a quarter too high, and absorption near the edge was often only half the measured."}, "notes": ["If p, d or f levels of Tl form a band edge, spin–orbit coupling mixes them, which can shrink the spread between polarisations.", "The onsets share the error of HSE06's gap. In our tests on ten halides of Tl or Pb, HSE06 without spin–orbit coupling missed the measured gap by 0.3 eV on average, either way.", "In our tests on five halides of Tl or Pb, HSE06's gap with the coupling was 0.4 to 1.0 eV narrower than the measured one.", "Coordinates of k are in the reciprocal axes of the conventional cell.", "The remaining notes are on the crystal's structure and ground state.", "Without spin–orbit coupling, the gap in r²SCAN+rVV10 of a halide of Tl or Pb is typically about 10% too narrow.", "With spin–orbit coupling a gap in r²SCAN+rVV10 is usually too narrow, so it needn't be nearer the real one than the gap without."], "caution": "Some of these results are doubtful; see the notes after them.", "structure": {"cell": {"a": 21.064, "b": 4.822, "c": 9.684, "beta": 103.62}, "sites": [["Cs", "2a", 0, 0, 0], ["Rb", "2c", 0, 0, 0.5], ["Rb", "4i", 0.3348, 0, 0.1701], ["Tl", "4i", 0.331, 0, 0.664], ["Br", "4i", 0.1687, 0, 0.5777], ["Br", "4i", 0.1716, 0, 0.0906], ["Br", "4i", 0.4968, 0, 0.7359]], "relaxed_in": "r²SCAN+rVV10", "starting_structure": "a calculated one from the Alexandria database"}, "values": {"refractive_index_at_long_wavelengths": 1.78, "electronic_permittivity": 3.16, "refractive_index_at_589_nm": 1.82, "birefringence_at_long_wavelengths": 0.005, "birefringence_at_589_nm": 0.006, "abbe_number": 24, "onset_of_direct_absorption_at_1_per_μm_eV": 4.61, "onset_above_band_gap_eV": 0.06, "onset_of_direct_absorption_at_10_per_μm_eV": 5.11, "direct_absorption_at_589_nm_per_μm": 0, "efficiency_of_an_ideal_solar_cell_0.5_μm_thick_by_direct_absorption_percent": 0.0}, "ground_state": {"method": "r²SCAN+rVV10", "program": "dft", "energy_above_hull_meV_per_atom": 29, "magnetic_order": "none"}, "notes_on_the_results": {"notes": ["Every transition is moved up by 0.54 eV, which makes the least direct gap 4.55 eV, as in HSE06. That is also its band gap.", "The transition across r²SCAN+rVV10's least direct gap, at the zone-boundary point k = (1, 0, −0.5), is allowed: its Kane energy 2|p|²/m is 1.48 eV, as a mean over polarisations.", "Some polarisation reaches 1 per μm at 4.55 eV, and at 5.01 eV all of them do, a spread of 0.46 eV. The first polarisation lies at 28° from c and the last along b, 90° apart.", "Up to 12 eV, the mean ε₂, smoothed by 0.1 eV, has peaks of 6.2 at 6.0 eV, 3.1 at 9.1 eV and 3.3 at 9.8 eV.", "Spin–orbit coupling, which is left out, narrows the least direct gap by 0.26 eV, and may move the onsets by as much."]}, "run_times": {"this_property": ["HSE06 single point with band energies (12 atoms, 15 k-points, bands at 7 k-points): 14 s on 16 vCPUs (AMD EPYC).", "r²SCAN+rVV10 single point with independent-particle optics (12 atoms, 36 k-points, 132 bands, k·p interpolation between the k-points): 99 s on 4 vCPUs (Intel Xeon).", "r²SCAN+rVV10 single point with independent-particle optics (12 atoms, 36 k-points, 1 k-point for the optics, 37 empty bands): 47 s on 4 vCPUs (Intel Xeon).", "Together these used 13 vCPU-minutes."]}}